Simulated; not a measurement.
{"formula": "CaZnOS", "space_group": "P6_3mc", "property": "the band gap as a Kohn–Sham gap plus an explicit derivative discontinuity", "method": {"name": "the GLLB-SC potential, starting from the crystal as relaxed in r²SCAN", "program": "GPAW 26.7.0", "run_in": "GLLB-SC", "in_general": "Kuisma and colleagues' potential (2010) models exact exchange, and jumps when an electron is added. It runs self-consistently on the ground state's structure, in any antiferromagnetic order, without spin–orbit coupling. Against measured gaps (Tran and Blaha's list, 2017), at measured cells, ours err by 0.35 eV without bias for 29 common s–p semiconductors. They average 0.8 eV too high for 19 wide-gap insulators, and 0.9 too low for four copper(I) compounds. GPAW gives the levels and the discontinuity, and our own scripts find the band edges. Any check in JDFTx uses pseudopotentials from an atomic solver of our own, since it can't read GPAW's files."}, "structure": {"cell": {"a": 3.75, "c": 11.333}, "sites": [["Ca", "2b", "1/3", "2/3", 0], ["Zn", "2a", 0, 0, 0.229], ["O", "2a", 0, 0, 0.0616], ["S", "2b", "1/3", "2/3", 0.3107]], "relaxed_in": "r²SCAN", "starting_structure": "a calculated one from the Materials Project"}, "values": {"band_gap_in_GLLB-SC_in_eV": 4.8, "excess_of_the_least_direct_gap_over_the_band_gap_in_GLLB-SC_in_eV": 0}, "notes_on_the_results": {"notes": ["Band gap in GLLB-SC, by GPAW, on the structure that r²SCAN gave: 4.80 eV, direct, at Γ.", "The Kohn–Sham levels lie 3.40 eV apart, and the derivative discontinuity raises the empty ones by 1.39 eV.", "Band gap in r²SCAN itself, by our DFT code in the ground state: 3.39 eV, direct, at Γ."]}, "run_times": {"this_calculation": ["GPAW, GLLB-SC ground state and band-edge search (8 atoms, 72 k-points): 71 s on 16 vCPUs (Intel Xeon)."]}}